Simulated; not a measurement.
{"formula": "ZnSe2O5", "space_group": "Pbcn", "property": "point defect", "of": {"defect": "N on O's site", "site": ["O", "4c", 0, 0.4309, 0.25]}, "method": {"name": "r²SCAN supercell at one k-point, searched from several starting structures in PBEsol, relaxed in VASP, given its energies by single points in our DFT code, corrected for its size, and set against HSE06's band edges", "program": "VASP 6.6.1 for the supercells' structures, with our DFT code for their energies, our DFT code for the band edges and the permittivity, and pydefect 0.10.1 for the correction", "known_error": "Twenty-four acceptors' levels were 0.26 eV from measured ones on average, and mostly too deep; formation energies were 0.5 eV off for Schottky and Frenkel pairs, nearly all in halides, and a like calculation of neutral oxygen vacancies was 0.8 eV off. All those tests but the oxygen vacancies' had VASP's energies for the supercells, and not our DFT code's. The cells weren't relaxed again in our DFT code, which would usually change the energies only slightly. A capture's relaxation and emission peak are more sensitive to that."}, "notes": ["The remaining notes are on the crystal's structure and ground state.", "The gap in r²SCAN is typically 20 to 30% too narrow, by our tests."], "caution": "Some of these results are doubtful; see the notes after them.", "values": {"host_band_gap_eV": 4.41, "stable_charges": null, "transition_levels": [{"charges": "+3/+1", "above_valence_band_eV": null, "below_conduction_band_eV": null}, {"charges": "+1/0", "above_valence_band_eV": null, "below_conduction_band_eV": null}, {"charges": "0/-1", "above_valence_band_eV": null, "below_conduction_band_eV": null}], "formation_energy_with_fermi_level_at_valence_band_top_eV": {"+3": null, "+2": null, "+1": null, "0": 4.0, "-1": 5.34}, "formation_energy_with_fermi_level_in_mid_gap_eV": 3.13, "growth_for_these_energies": {"chemical_potentials_from_elements_at_0_K_eV": {"N": -1.03, "O": -1.08}, "in_equilibrium_with": ["N₂ gas at 1000 K and 1 bar", "elemental Se", "solid ZnSeO₃ from the Materials Project"]}, "unpaired_electrons": {"+3": null, "+1": 0, "0": 1, "-1": 0}, "capture_of_a_carrier": {"charge_before": 0, "captures": "electron", "zero_phonon_line_eV": 3.07, "relaxation_energy_eV": null, "mean_phonon_energy_meV": null, "huang_rhys_factor": null, "classical_barrier_to_nonradiative_capture_eV": null, "emission_peak_if_radiative_eV": null, "emission_width_at_300_K_eV": null}}, "structure": {"cell": {"a": 6.801, "b": 10.436, "c": 6.055}, "sites": [["Zn", "4c", 0, 0.0597, 0.25], ["Se", "8d", 0.1319, 0.3453, 0.0296], ["O", "4c", 0, 0.4309, 0.25], ["O", "8d", 0.1579, 0.0668, 0.5448], ["O", "8d", 0.1951, 0.2097, 0.1569]], "relaxed_in": "r²SCAN", "starting_structure": "a calculated one from the Materials Project"}, "ground_state": {"method": "r²SCAN", "program": "our DFT code", "energy_above_hull_meV_per_atom": 0, "magnetic_order": "none"}, "notes_on_the_results": {"notes": ["Charges from +3 to −1 were calculated, in a supercell of 128 atoms whose images lie 12.5 Å apart. There, at one mean-value k-point, away from Γ, VASP relaxed 19 defect structures with PBEsol, and then, with r²SCAN, the best at each charge that the defect held. A relaxation stops, often at its first step in the second functional, once it is predicted to gain under 4 meV more in the first or 8 meV in the second, and that gain is counted. One that runs out of steps may have up to 50 meV left. The size correction (after Kumagai and Oba) uses a static permittivity of 9.5 to 15.0 by axis. Of three sites it is on the one that is lowest at a charge of −1, by 0.20 and 0.32 eV in PBEsol. Its other charges were started only there, and on another site its levels may differ.", "Aligned by the mean electrostatic potential, HSE06's valence-band top lies 0.54 eV below r²SCAN's, and its conduction-band bottom 0.36 eV above r²SCAN's, whose gap is 3.50 eV with the supercell's settings. Unless it is said below, a deep level stays put while those edges move, so its depth changes by that edge's shift.", "The formation energies and levels are from single points in our DFT code with r²SCAN, at the same k-point, on the structures that VASP relaxed: the perfect cell's and the defect's at charges of +3, +2, +1, 0 and −1. The elements' energies are our DFT code's too, as the chemical potentials are. The structures, the spins, the orbitals that decide which states count and the relaxation that follows a capture are VASP's. So are r²SCAN's own gap and band edges above, and the energy by which the perfect crystal traps a carrier, which therefore compares only roughly with the energies here.", "At a charge of −1, it has 2 Se at 1.78 Å, where O had 2 Se at 1.84 Å. At a charge of 0, with one unpaired electron and 57% of the atoms' spin on one N, it has 2 Se at 1.82 Å, where O had 2 Se at 1.84 Å. At a charge of +3, it has 1 O at 1.18 Å, where O had 2 Se at 1.84 Å (of which 2 Se are now 2.10 to 3.46 Å away), and lies 1.5 Å off the site, and one Se atom has moved 1.3 Å away from the defect's site.", "At a charge of +1 it or the atoms near it can rearrange, but the best such structure that was found misses being stable by 0.74 eV where it comes nearest: it has 1 O at 1.48 Å and 2 Se at 1.90 to 2.02 Å, where O had 2 Se at 1.84 Å, and lies 0.3 Å off the site, and one O atom has moved 1.2 Å towards the defect's site.", "By these energies the crystal can't form from O₂ at 1000 K and 1 bar (−1.10 eV for O), so the growth that needs the least of that gas is taken, whether or not it is the best.", "At a charge of 0 the defect can capture an electron from the conduction-band bottom, which frees 3.07 eV. The energy that the atoms then give to phonons is too sensitive to the small forces that were left on the initial structure, so it isn't given, and nor is what follows from it. Any error in HSE06's gap passes into these energies. The electron is taken from its band's edge, though by this method it first traps itself in this crystal, by 1.27 eV, which would lower the zero-phonon line by as much.", "The closed shell at a charge of +1 came out unstable beside a stable open one, from whose structure it wasn't started. So a lower form or spin of it may have been missed, and its energy and levels aren't settled.", "These numbers aren't settled, and are only for information. With the Fermi level at the valence-band top, the formation energy came out at 3.88 eV at a charge of +1.", "Only the nearest neighbours are listed, so longer bonds may be left out. HSE06 often makes so wide a gap too narrow, by a few tenths of an eV or, in the widest, by over 2 eV, so levels may lie further from one edge or both than is given, and one just inside the true gap may be missed. The edges' error also passes into the formation energies of charged states, and of those with a shallow or localised carrier.", "With two or more holes, this defect may have a lower structure than the search found, since the atoms around it can then bond or move in more ways than were tried. So the values that this is likeliest to change aren't given, and the others are for the structures that were found."]}, "run_times": {"this_property": ["Our DFT code, r²SCAN single point (32 atoms, 24 k-points): 18 s on 4 vCPUs (AMD EPYC).", "Our DFT code, HSE06 single point with band energies (32 atoms, 18 k-points, bands at 1 k-point): 2.3 min on 16 vCPUs (AMD EPYC).", "Our DFT code, r²SCAN single point with band energies (32 atoms, 75 k-points, bands at 4 k-points): 12 s on 16 vCPUs (AMD EPYC).", "Our DFT code, r²SCAN DFPT Γ-point phonons, permittivity and Born charges with their ground state (32 atoms, 24 k-points, further k-points of its own for the field's response): 1.7 min on 16 vCPUs (AMD EPYC).", "pydefect, finite-size charge corrections, 22 runs: 2 to 4 s each on 4 vCPUs, summing to 57 s.", "Our DFT code, r²SCAN single point, 6 runs (128 atoms, 1 k-point): from 1.9 min (charged cell) to 5.7 min (spin-polarised) on 4 vCPUs (Intel Xeon), summing to 18 min.", "Its runs, timed or not, include those on the perfect crystal, and any on an element, but not those behind its hull of competing phases."]}}